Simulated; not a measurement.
{"formula": "Rb3Pr2SmSe6", "space_group": "C2/m", "property": "effective masses", "method": {"name": "r²SCAN+rVV10 without spin–orbit coupling or phonons, as the bare bands' conductivity masses, averaged over each edge's carriers at 300 K", "program": "Our DFT code and BoltzTraP2 26.3.1", "known_error": "We have no test with 4f electrons in the core, and in our tests against HSE06 with spin–orbit coupling, r²SCAN's mean masses were 8% off for the electrons of 12 semiconductors and 13% off for the holes of nine, which were mostly too light."}, "notes": ["A carrier's mass is the harmonic mean over directions.", "The distance to the next band is the least at one k-point, among the states within 0.1 eV of the edge.", "Real 4f levels, which are left out, can lie within the gap, and then take the place of a band edge.", "Coordinates of k are in the reciprocal axes of the conventional cell.", "The remaining notes are on the crystal's structure and ground state.", "Pr and Sm are calculated as trivalent, with their 4f electrons held in the core, so those moments and levels are left out. Their PAW files are pslibrary's, regenerated with an added f projector that was set by agreement with VASP.", "Sm's empty 4f level may really lie below the conduction band, and narrow the gap.", "The gap in r²SCAN+rVV10 is usually too narrow, unless a real 4f level lies inside it."], "values": {"electron_mass_mₑ": 0.53, "electron_masses_by_direction_mₑ": {"along b": 0.47, "along a": 0.47, "normal to the ab plane": 0.71}, "electron_density_of_states_mass_mₑ": 1.3, "effective_density_of_conduction_states_at_300_K_per_cm3": 3.8e+19, "conduction_bottom_at": "zone-boundary point k = (0, 1, 0)", "distance_to_the_next_conduction_band_eV": 0.32, "hole_mass_mₑ": 0.78, "hole_masses_by_direction_mₑ": {"along a": 0.57, "along b": 0.57, "normal to the ab plane": 3.1}, "hole_density_of_states_mass_mₑ": 1.5, "effective_density_of_valence_states_at_300_K_per_cm3": 4.4e+19, "valence_top_at": "Γ", "distance_to_the_next_valence_band_eV": 0.0}, "structure": {"cell": {"a": 7.516, "b": 13.019, "c": 8.3, "beta": 107.57}, "sites": [["Rb", "2a", 0, 0, 0], ["Rb", "4g", 0, 0.3323, 0], ["Pr", "4h", 0, 0.1665, 0.5], ["Sm", "2d", 0, 0.5, 0.5], ["Se", "4i", 0.2399, 0, 0.7041], ["Se", "8j", 0.232, 0.3359, 0.7037]], "relaxed_in": "r²SCAN+rVV10", "starting_structure": "a calculated one from the Alexandria database"}, "ground_state": {"method": "r²SCAN+rVV10", "program": "our DFT code", "energy_above_hull_meV_per_atom": 1, "magnetic_order_without_4f_moments": "none"}, "notes_on_the_results": {"notes": ["Two bands meet at the valence top, to within 5 meV."]}, "run_times": {"this_property": ["Our DFT code, r²SCAN+rVV10 single point with band energies, 6 runs (12 atoms, 3×3×3 k-mesh): from 14 s (bands at 262 k-points) to 30 s (bands at 320 k-points) on 16 vCPUs, summing to 2.2 min.", "BoltzTraP2, band interpolation and Boltzmann transport (12 atoms, 6 bands, 710 irreducible k-points): 40 s on 4 vCPUs (AMD EPYC).", "Together these used 38 vCPU-minutes."]}}